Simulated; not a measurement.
{"formula": "Cu6ScO8", "space_group": "Fm-3m", "property": "plasma frequency and Fermi velocity", "method": {"name": "r²SCAN", "program": "The DFT code and BoltzTraP2 26.3.1", "known_error": "In our tests on 28 metals, its plasma frequencies missed the measured ones by 13% in the median and were mostly too high, most of all in the magnets Fe and FeSn, at 1.7 and 2.6 times the measured."}, "notes": ["BoltzTraP2 interpolated the bands from 848 irreducible k-points. The sums over the Fermi surface are at 300 K, without spin–orbit coupling, averaged over magnetic domains. The plasma frequency is Drude's, unscreened. All electrons are taken to have one mean free path λ, which isn't calculated. Correlations that make electrons heavier are left out.", "These are the figures of the magnetic order that is given, and can change much with that order.", "The remaining notes are on the crystal's structure and ground state.", "Without a U, r²SCAN can turn an insulating oxide or halide with moments into a metal.", "r²SCAN can give a metal moments that are too large, or that the real one lacks, and can choose the wrong order."], "caution": "Some of these results are doubtful; see the notes after them.", "structure": {"cell": {"a": 9.092}, "sites": [["Cu", "24d", 0, 0.25, 0.25], ["Sc", "4a", 0, 0, 0], ["O", "32f", 0.1407, 0.1407, 0.1407]], "relaxed_in": "r²SCAN", "starting_structure": "a calculated one, made by putting other elements into a structure from the Materials Project or the Crystallography Open Database and relaxing it with the learned potential PET-OMat"}, "values": {"plasma_frequency_eV": 0.99, "rms_fermi_velocity_1e5_m_per_s": 2.22, "resistivity_times_mean_free_path_1e-16_ohm_m2": 122, "spin_polarisation_of_current_percent": -49}, "ground_state": {"method": "r²SCAN", "program": "dft", "energy_above_hull_meV_per_atom": 18, "magnetic_order": "ferrimagnetic"}, "notes_on_the_results": {"notes": ["The mean plasma frequency is 0.50 eV for the majority spin and 0.86 eV for the minority spin, which add in squares. In these sums the two spins have 0.05 and 0.04 states per eV and atom, with root-mean-square velocities of 1.50 and 2.87 × 10⁵ m/s. With one relaxation time, the current's spin polarisation is 49%, in favour of the minority spin.", "In this method it has few carriers, whose number rests on a slight overlap of the bands, so these figures are only rough.", "The remaining notes are on the crystal's structure and ground state.", "In its magnetic order, a distortion strains the crystal by up to 0.3% and shifts atoms by up to 0.03 Å, which is averaged out in the structure that is given."]}, "run_times": {"this_property": ["r²SCAN single point with band energies, 6 runs (15 atoms, 8×8×8 k-mesh, spin-polarised): from 30 s (bands at 113 k-points) to 48 s (bands at 282 k-points) on 16 vCPUs (AMD EPYC), summing to 4.0 min.", "BoltzTraP2, band interpolation and Boltzmann transport, 3 runs (15 atoms, 5 bands): from 4 s (113 irreducible k-points) to 5 s (848 irreducible k-points) on 4 vCPUs (Intel Xeon), summing to 13 s.", "Together these used 65 vCPU-minutes."]}}